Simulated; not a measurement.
{"formula": "C3H10NO5P", "space_group": "P2_1/c", "property": "effective masses", "method": {"name": "r²SCAN+rVV10 without spin–orbit coupling or phonons, as the bare bands' conductivity masses, averaged over each edge's carriers at 300 K", "program": "The DFT code and BoltzTraP2 26.3.1"}, "notes": ["A carrier's mass is the harmonic mean over directions.", "The distance to the next band is the least at one k-point, among the states within 0.1 eV of the edge.", "Coordinates of k are in the reciprocal axes of the conventional cell.", "The remaining notes are on the crystal's structure and ground state.", "In a crystal of molecules, the gap in r²SCAN+rVV10 was typically 35 to 45% narrower than by G₀W₀ in our tests."], "structure": {"cell": {"a": 6.629, "b": 14.527, "c": 9.502, "beta": 127.55}, "sites": [["C", "4e", 0.0515, 0.1182, 0.1723], ["C", "4e", 0.1231, 0.5483, 0.3302], ["C", "4e", 0.3301, 0.5942, 0.3314], ["H", "4e", 0.0901, 0.0548, 0.6617], ["H", "4e", 0.1153, 0.1713, 0.273], ["H", "4e", 0.1354, 0.5553, 0.8051], ["H", "4e", 0.1407, 0.0254, 0.4405], ["H", "4e", 0.2216, 0.0824, 0.2062], ["H", "4e", 0.2403, 0.7444, 0.5588], ["H", "4e", 0.2145, 0.5063, 0.45], ["H", "4e", 0.2211, 0.1729, 0.5621], ["H", "4e", 0.3659, 0.1707, 0.0137], ["H", "4e", 0.4507, 0.1057, 0.689], ["P", "4e", 0.0802, 0.6733, 0.5385], ["O", "4e", 0.1398, 0.219, 0.9775], ["O", "4e", 0.2326, 0.6038, 0.6863], ["O", "4e", 0.2631, 0.1088, 0.604], ["O", "4e", 0.3427, 0.5882, 0.2093], ["O", "4e", 0.4891, 0.6394, 0.4804], ["N", "4e", 0.027, 0.5139, 0.8249]], "relaxed_in": "r²SCAN+rVV10", "starting_structure": "a measured one from the Crystallography Open Database"}, "values": {"electron_mass_mₑ": 5.1, "electron_masses_by_direction_mₑ": {"along a": 2.4, "along b": 7.0, "normal to the ab plane": 25}, "electron_density_of_states_mass_mₑ": 5.1, "effective_density_of_conduction_states_at_300_K_per_cm3": 2.9e+20, "conduction_bottom_at": "Γ", "distance_to_the_next_conduction_band_eV": 0.0, "hole_mass_mₑ": 10, "hole_masses_by_direction_mₑ": {"at 9° from the normal to the bc plane": 7.0, "at 9° from c": 12, "along b": 16}, "hole_density_of_states_mass_mₑ": 14, "effective_density_of_valence_states_at_300_K_per_cm3": 1.3e+21, "valence_top_at": "near k = (0.23, 0.02, −0.16)", "distance_to_the_next_valence_band_eV": 0.0}, "ground_state": {"method": "r²SCAN+rVV10", "program": "dft", "energy_above_hull_meV_per_atom": 162, "magnetic_order": "none"}, "notes_on_the_results": {"on_the_method": {"known_error": "We have no test on crystals of molecules or on bands as narrow as its electrons' and holes', whose masses depend strongly on the functional, and whose real carriers often hop as small polarons."}}, "run_times": {"this_property": ["r²SCAN+rVV10 single point with band energies, 6 runs (80 atoms, 18 k-points): from 15 s (bands at 2 k-points) to 1.9 min (bands at 320 k-points) on 16 vCPUs (Intel Xeon), summing to 8.1 min.", "BoltzTraP2, band interpolation and Boltzmann transport (80 atoms, 12 bands, 367 irreducible k-points): 3 s on 4 vCPUs (Intel Xeon).", "Together these used 2.2 vCPU-hours."]}}